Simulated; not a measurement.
{"formula": "Zr3AlC2", "space_group": "P6_3/mmc", "property": "shifts of the vibrations at Γ with pressure", "method": {"name": "harmonic modes at Γ, from force constants by perturbation theory in r²SCAN, in cells with 2% less and more volume, with the shape and atoms relaxed", "program": "The DFT code, with our own scripts for the modes and their slopes", "known_error": "In our only test on a metal, Sb, the slope was nearly twice the measured one, while in 14 insulators without moments, half of 62 measured slopes, all under 10 cm⁻¹ per GPa, were met within 0.4."}, "notes": ["A Grüneisen parameter is −d ln ν/d ln V, and a slope is that times the frequency over the bulk modulus, both at zero pressure and 0 K.", "In our tests, two codes' Grüneisen parameters differed by up to 0.15 for lines above 170 cm⁻¹, and mostly by up to 0.4 for those from 90 to 150, and none under 90 was compared. For a line near 90 cm⁻¹ that pressure softens fast, they were −5.9 and −4.4.", "The k-points can move a metal's low modes far: in our tests a denser mesh raised one by half in one metal, and made a large imaginary one real in another."], "caution": "Some of these results are doubtful; see the notes after them.", "structure": {"cell": {"a": 3.335, "c": 19.938}, "sites": [["Zr", "2a", 0, 0, 0], ["Zr", "4f", "1/3", "2/3", 0.1304], ["Al", "2b", 0, 0, 0.25], ["C", "4f", "1/3", "2/3", 0.5709]], "relaxed_in": "r²SCAN", "starting_structure": "a calculated one from the Open Quantum Materials Database"}, "values": {"highest_mode_slope_cm-1_per_GPa": 3.9, "highest_mode_gruneisen_parameter": 0.98, "least_gruneisen_parameter_of_modes_from_50_cm-1": 0.8, "modes": [{"frequency_cm-1": 55, "symmetry": "E2u", "allowed_in": "neither Raman nor infrared", "gruneisen_parameter": 1.9, "slope_cm-1_per_GPa": 0.7, "kinetic_energy_and_motion": "Zr 92%"}, {"frequency_cm-1": 85, "symmetry": "B2u", "allowed_in": "neither Raman nor infrared", "gruneisen_parameter": 2.1, "slope_cm-1_per_GPa": 1.2, "kinetic_energy_and_motion": "Zr 93%"}, {"frequency_cm-1": 104, "symmetry": "E2g", "allowed_in": "Raman", "gruneisen_parameter": 1.1, "slope_cm-1_per_GPa": 0.8, "kinetic_energy_and_motion": "Zr 70%, Al 26%"}, {"frequency_cm-1": 129, "symmetry": "E1g", "allowed_in": "Raman", "gruneisen_parameter": 1.4, "slope_cm-1_per_GPa": 1.2, "kinetic_energy_and_motion": "Zr 96%"}, {"frequency_cm-1": 159, "symmetry": "B1g", "allowed_in": "neither Raman nor infrared", "gruneisen_parameter": 0.8, "slope_cm-1_per_GPa": 0.8, "kinetic_energy_and_motion": "Zr 77%, Al 20%"}, {"frequency_cm-1": 159, "symmetry": "E1u", "allowed_in": "infrared", "gruneisen_parameter": 2.0, "slope_cm-1_per_GPa": 2.2, "kinetic_energy_and_motion": "Al 81%, Zr 19%"}, {"frequency_cm-1": 170, "symmetry": "E2g", "allowed_in": "Raman", "gruneisen_parameter": 2.31, "slope_cm-1_per_GPa": 2.6, "kinetic_energy_and_motion": "Al 74%, Zr 26%"}, {"frequency_cm-1": 192, "symmetry": "E2u", "allowed_in": "neither Raman nor infrared", "gruneisen_parameter": 1.16, "slope_cm-1_per_GPa": 1.5, "kinetic_energy_and_motion": "Zr 100%"}, {"frequency_cm-1": 192, "symmetry": "A1g", "allowed_in": "Raman", "gruneisen_parameter": 1.25, "slope_cm-1_per_GPa": 1.6, "kinetic_energy_and_motion": "Zr 97%"}, {"frequency_cm-1": 195, "symmetry": "E1u", "allowed_in": "infrared", "gruneisen_parameter": 1.38, "slope_cm-1_per_GPa": 1.8, "kinetic_energy_and_motion": "Zr 89%"}, {"frequency_cm-1": 250, "symmetry": "A2u", "allowed_in": "infrared", "gruneisen_parameter": 1.71, "slope_cm-1_per_GPa": 2.9, "kinetic_energy_and_motion": "Zr 61%, Al 38%"}, {"frequency_cm-1": 281, "symmetry": "B2u", "allowed_in": "neither Raman nor infrared", "gruneisen_parameter": 1.29, "slope_cm-1_per_GPa": 2.5, "kinetic_energy_and_motion": "Zr 98%"}, {"frequency_cm-1": 309, "symmetry": "B1g", "allowed_in": "neither Raman nor infrared", "gruneisen_parameter": 2.37, "slope_cm-1_per_GPa": 4.9, "kinetic_energy_and_motion": "Al 80%, Zr 20%"}, {"frequency_cm-1": 324, "symmetry": "A2u", "allowed_in": "infrared", "gruneisen_parameter": 2.03, "slope_cm-1_per_GPa": 4.4, "kinetic_energy_and_motion": "Al 53%, Zr 47%"}, {"frequency_cm-1": 467, "symmetry": "A2u", "allowed_in": "infrared", "gruneisen_parameter": 1.01, "slope_cm-1_per_GPa": 3.2, "kinetic_energy_and_motion": "C 91%; stretches Zr–C"}, {"frequency_cm-1": 478, "symmetry": "B2u", "allowed_in": "neither Raman nor infrared", "gruneisen_parameter": 1.03, "slope_cm-1_per_GPa": 3.3, "kinetic_energy_and_motion": "C 91%; stretches Zr–C"}, {"frequency_cm-1": 542, "symmetry": "E1u", "allowed_in": "infrared", "gruneisen_parameter": 0.99, "slope_cm-1_per_GPa": 3.6, "kinetic_energy_and_motion": "C 92%; stretches Zr–C"}, {"frequency_cm-1": 543, "symmetry": "E2u", "allowed_in": "neither Raman nor infrared", "gruneisen_parameter": 0.98, "slope_cm-1_per_GPa": 3.6, "kinetic_energy_and_motion": "C 92%; stretches Zr–C"}, {"frequency_cm-1": 548, "symmetry": "E2g", "allowed_in": "Raman", "gruneisen_parameter": 1.0, "slope_cm-1_per_GPa": 3.7, "kinetic_energy_and_motion": "C 96%; stretches Zr–C"}, {"frequency_cm-1": 550, "symmetry": "E1g", "allowed_in": "Raman", "gruneisen_parameter": 1.0, "slope_cm-1_per_GPa": 3.7, "kinetic_energy_and_motion": "C 96%; stretches Zr–C"}, {"frequency_cm-1": 593, "symmetry": "B1g", "allowed_in": "neither Raman nor infrared", "gruneisen_parameter": 0.95, "slope_cm-1_per_GPa": 3.8, "kinetic_energy_and_motion": "C 97%; stretches Zr–C"}, {"frequency_cm-1": 594, "symmetry": "A1g", "allowed_in": "Raman", "gruneisen_parameter": 0.98, "slope_cm-1_per_GPa": 3.9, "kinetic_energy_and_motion": "C 97%; stretches Zr–C"}], "bulk_modulus_GPa": 149, "percent_change_of_axes_for_1_percent_of_volume": {"a": 0.3, "c": 0.4}}, "ground_state": {"method": "r²SCAN", "program": "dft", "energy_above_hull_meV_per_atom": 18, "magnetic_order": "none"}, "notes_on_the_results": {"notes": ["If it's really a metal, free electrons largely hide the infrared lines.", "A separate calculation of its harmonic spectrum, by frozen waves, found no imaginary mode at its own wavevectors."]}, "run_times": {"this_property": ["r²SCAN relaxation in a fixed cell, 5 runs (12 atoms, 675 k-points): from 8 s (1 step) to 15 s (3 steps) on 16 vCPUs (AMD EPYC), summing to 59 s.", "r²SCAN DFPT Γ-point phonons with their ground state, 3 runs (12 atoms, 675 k-points): 5.5 to 6.2 min each on 16 vCPUs (AMD EPYC), summing to 17 min.", "Together these used 4.9 vCPU-hours."]}}